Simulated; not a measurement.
{"formula": "CuPuF6", "space_group": "P-1", "property": "electric field gradients and quadrupole couplings", "method": {"name": "r²SCAN+U (U = 1 eV on Pu)", "program": "dft", "known_error": "In our tests on 74 crystals, none a known magnet or with a U, 83 quadrupole couplings lay typically 10% from the measured ones, but small ones can be far off, and in four salts with nearly degenerate d orbitals Fe's Mössbauer splittings were mostly 1.6 to 3 times too large."}, "notes": ["The gradients are for atoms at rest. Vzz is the tensor's principal value of largest size. A coupling is the size of eQVzz/h, for the isotope's tabulated quadrupole moment Q (Stone, IAEA, INDC(NDS)-0833, 2021). A site's number counts its element's sites in the structure's order.", "Spin–orbit coupling is left out, which can move the gradients at and beside Pu. In our tests it moved some heavy elements' by next to nothing, and Bi's in Bi₂Se₃ by over half.", "The gradients are those of the magnetic state, whose order, uneven filling of the orbitals or slight distortion can give a site a gradient or an asymmetry that the structure's symmetry forbids. Where it makes a site's atoms differ, the largest is given. An NQR line leaves out the hyperfine field of that order, which would split it.", "The remaining notes are on the crystal's structure and ground state.", "r²SCAN+U can choose the wrong magnetic order, or give one to a crystal that really has none."], "caution": "The crystal's structure or ground state is in some doubt; see the notes after the results.", "structure": {"cell": {"a": 5.186, "b": 5.321, "c": 5.585, "alpha": 65.83, "beta": 65.51, "gamma": 61.39}, "sites": [["Cu", "1a", 0, 0, 0], ["Pu", "1h", 0.5, 0.5, 0.5], ["F", "2i", 0.1008, 0.4068, 0.7431], ["F", "2i", 0.2311, 0.898, 0.2412], ["F", "2i", 0.3586, 0.7821, 0.7654]], "relaxed_in": "r²SCAN+U (U = 1 eV on Pu)", "starting_structure": "a calculated one from the Open Quantum Materials Database"}, "values": {"sites": {"Cu": {"Vzz_1e21_V_per_m2": -23.7, "asymmetry": 0.04, "Vzz_axis": "at 89° to its shortest bond (to F)", "isotope": "63Cu", "quadrupole_coupling_size_MHz": 126, "highest_NQR_line_MHz": 63.2}, "Pu": {"Vzz_1e21_V_per_m2": null}, "F1": {"Vzz_1e21_V_per_m2": 6.64, "asymmetry": 0.27}, "F2": {"Vzz_1e21_V_per_m2": 9.66, "asymmetry": 0.19}, "F3": {"Vzz_1e21_V_per_m2": 9.26, "asymmetry": 0.25}}}, "ground_state": {"method": "r²SCAN+U", "program": "dft", "energy_above_hull_meV_per_atom": 77, "magnetic_order": "antiferromagnetic", "kind_of_order_is_decided_in_this_method": false}, "notes_on_the_results": {"notes": ["In 10²¹ V/m², Vzz comes out as −42.0 (asymmetry 0.41) at Pu. That isn't given as a value, since the f shell may be partly filled, and this calculation can't be relied on for which of its orbitals are filled.", "By Löwdin's projections, Cu's d orbitals hold 9.15 electrons, and dxy + dx²−y² − (dxz + dyz)/2 − dz² is −0.74, with z along the axis of Vzz. These counts move charge from anions to cations, so they compare only between sites with like neighbours, and to about 0.03 electron. A positive imbalance makes Vzz more positive, but uneven p orbitals, which aren't counted, often outweigh it.", "The remaining notes are on the crystal's structure and ground state.", "The crystal's relaxation began in space group R-3 with 8 atoms in the primitive cell, and didn't keep that symmetry.", "Started from a learned potential's guess instead, DFT relaxes the crystal into another form, with space group P-1 and 14.74 Å³ per atom, which is 3 meV per atom lower.", "The ground state's moments on plutonium are the spins alone, without the orbital moments that spin–orbit coupling brings. The real moments on plutonium, and their order, may be quite different, or they may vanish.", "The electrons with a U may settle in several states, and this is the lowest that a search found in this cell. An order of f orbitals can distort a crystal far more here than it really does.", "The crystal has moments on Cu, which has no U, and in our tests on such compounds the gap in r²SCAN+U was typically a third of HSE06's."]}, "run_times": {"this_property": ["r²SCAN+U single point with electric field gradients (16 atoms, 196 k-points, spin-polarised): 3.0 min on 16 vCPUs (Intel Xeon).", "r²SCAN+U single point (16 atoms, 196 k-points, spin-polarised): 3.4 min on 16 vCPUs (Intel Xeon).", "Together these used 1.7 vCPU-hours."]}}